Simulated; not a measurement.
{"material": "amorphous Hf₀.₉Lu₀.₁O₁.₉₅ on monolayer MoTe₂", "family": "amorphous insulators on monolayer channels", "design": {"channel": "MoTe2", "host": "Hf", "guest": "Lu", "share": 0.1, "nitrogen": 0}, "what": "band alignment of amorphous Hf₀.₉Lu₀.₁O₁.₉₅ and monolayer MoTe₂, as the mean of 16 stacks", "method": "A stack is periodic, with one perfect trigonal prismatic sheet of 12 formula units between the two faces of a film of the insulator. The film was melted and quenched alone by the learned potential PET-MAD, with every mass set to 25 u, and four hydrogens on each face, which extra anions balance (two H₂O in an oxide). Restraints kept it within 21 Å, the anions apart, and each hydrogen on an anion near its face. That potential, with D3's dispersion, laid the sheet on the film and set the stack's height. Then r²SCAN+rVV10 relaxed its atoms for up to about eight steps at Γ, and r²SCAN at one other k-point lined up the sheet and the film's middle by the potentials at their atoms. The insulator's edges are medians over 6 cells of the glass alone, which PET-MAD quenched and r²SCAN relaxed. They are from PBE0 with 1/ε∞ of exact exchange, in one snapshot of PET-MAD's zero-point and 300 K vibrations. The sheet is cut from the 2H crystal, as r²SCAN+rVV10 relaxes that. Its edges are the free sheet's in HSE06, each moved as spin–orbit coupling moves r²SCAN's. The code is our DFT code, but for the crystal, the spin–orbit shifts and the glass's ε∞, which are VASP's. The optical permittivity is from r²SCAN in VASP.", "check_against_measurements": {"summary": "This method failed its check, against 20 barriers for holes by photoemission on MoS₂ and WS₂ of one or more layers. A change of insulator was 1.31 eV off (root mean square), where 0.5 was allowed and predicting no change gives 1.28. The values were 1.0 eV off, and the worst, one each of TiO₂ and ZnO, 2.5 eV. Three changes of channel on silica were 0.95 eV off, against 0.57. Six conduction edges by internal photoemission were from 0.4 eV too low to 1.4 eV too high. These figures are from before hydrogen was tethered to the anions in the melt. The channel's gap, which the barrier for electrons subtracts, is unchecked, as are the density, the permittivity and the bonds.", "properties": {}}, "caveats": ["The barriers rest on the dipoles of the film's faces, which the potential and the assumed amount of hydrogen set, and the standard errors leave that out. The potential feels no long-range field, and nothing keeps a film unpolarised. So a stack's barriers are for the film's middle, between faces whose own can differ by 2 eV. An insulator that is grown on a sheet may meet it quite differently, and its screening of the sheet's gap isn't included.", "A stack has a gap if r²SCAN gives it over 0.3 eV at its one k-point. The others are averaged in, and the mean is unsound if they are the majority.", "By our own rule, a cell is partly crystallised if its cations' strongest Bragg peak is over half a perfect crystal's. Glassy ones have 0.15 to 0.4 of it, and some lie between.", "The hybrid's gaps of these glasses can miss those of real films by about 2 eV either way. Silica's is 9.9 eV against a measured 8.9 (Afanas'ev and Stesmans, 2000).", "The quick quench leaves defects in some films, such as molecules of water, or silicon with under four anions."], "percent_of_stacks_with_a_gap": 100.0, "channel_gap_ev": 1.373, "values": {"electron_barrier_ev": 1.745, "hole_barrier_ev": 3.071, "insulator_gap_ev": 6.189, "density_g_cm3": 9.032, "optical_permittivity": 4.056}, "standard_errors_of_sampling": {"electron_barrier_ev": 0.073, "hole_barrier_ev": 0.067, "insulator_gap_ev": 0.048, "density_g_cm3": 0.072, "optical_permittivity": 0.029}, "standard_deviation_between_stacks_ev": 0.23, "with_the_glass_edges_from": {"r2scan": {"electron_barrier_ev": 1.109, "hole_barrier_ev": 2.108}, "hse06": {"electron_barrier_ev": 1.5, "hole_barrier_ev": 2.815}, "dielectric_dependent_pbe0_at_rest": {"electron_barrier_ev": 1.855, "hole_barrier_ev": 3.191}}, "partly_crystallised_but_counted_with_the_rest": {"stacks": "0 of 16", "cells_of_the_glass": "0 of 6"}, "estimate_for_four_sheets": {"how": "No such stack was calculated. Four free sheets' edges are placed by the potentials at their outermost sheet's atoms, in the monolayer's line-up. They are from a 6×6 k-mesh, which can widen the gap by about 0.1 eV.", "electron_barrier_ev": 1.765, "hole_barrier_ev": 3.064, "channel_gap_ev": 1.36}, "definitions": "The barrier for holes is the channel's valence edge less the insulator's, and that for electrons is the insulator's conduction edge less the channel's. By our own rule, the glass's valence edge passes over one filled level for every 20 anions, which in oxides usually puts it 0.2 to 0.7 eV under the highest, and with nitrogen can put it further. Its conduction edge passes over up to as many empty levels that are spread over fewer than ten atoms.", "run_times": ["r²SCAN and HSE06 on the channel in our DFT code, 2 runs (3 to 12 atoms): 17 to 235 s each on 16 vCPUs (AMD EPYC, Intel Xeon).", "melt, quench and vibrations of the glass with PET-MAD, 6 runs (106 atoms): 2,102 to 2,278 s each on 4 vCPUs (AMD EPYC).", "r²SCAN relaxation of the glass in our DFT code, 6 runs (106 atoms): 373 to 878 s each on 16 vCPUs (AMD EPYC, Intel Xeon).", "levels of the glass in our DFT code, once with HSE06 and twice with dielectric-dependent PBE0, 6 runs (106 atoms): 499 to 894 s each on 16 vCPUs (AMD EPYC, Intel Xeon).", "melt and quench of the film with PET-MAD, 16 runs (145 atoms): 1,358 to 2,782 s each on 4 vCPUs (AMD EPYC, Intel Xeon).", "relaxation of the sheet on the film with PET-MAD and D3, 16 runs (181 atoms): 408 to 820 s each on 4 vCPUs (AMD EPYC, Intel Xeon).", "r²SCAN+rVV10 relaxation of the stack in our DFT code, 16 runs (181 atoms): 124 to 483 s each on 16 vCPUs (AMD EPYC, Intel Xeon)."]}